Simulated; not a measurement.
{"material": "amorphous Al₀.₉Be₀.₁O₁.₂₄N₀.₁₄ on GaN", "family": "amorphous insulators on GaN and silicon carbide", "design": {"channel": "GaN", "host": "Al", "guest": "Be", "share": 0.1, "nitrogen": 0.1}, "what": "one cell of amorphous Al₀.₉Be₀.₁O₁.₂₄N₀.₁₄", "formula": "Al47Be5N7O65", "method": "Quenched from the melt with the learned potential PET-MAD, which also gave the vibrations, and relaxed with its cell in r²SCAN (our DFT code). The gap with vibrations is from one snapshot, so its difference from the gap at rest is noisy. A gap is at Γ. It passes over one filled level for every 20 anions, and up to as many empty ones that are spread over fewer than ten atoms. The optical permittivity is from r²SCAN in VASP.", "check_against_measurements": {"summary": "Barriers for holes were compared with 18 photoemission values from three groups, mostly of simple oxides on GaN. A change of insulator within one group's values was 0.63 eV off, against 1.03 eV for predicting no change, but among the metal oxides alone it was hardly better than predicting no change. Barriers for electrons failed the same check (1.6 eV off, no better than no change), and oxynitrides, the interface's own dipole and the other properties are unchecked.", "properties": {"barrier for holes": {"bar": "missed, with an error in a change of 0.63 eV, where 0.5 was allowed and predicting no change gives 1.03", "least_change_taken_as_resolved": "0.65 eV"}}, "failed": {"barrier for electrons": "an error in a change of 1.63 eV, against a bar of 0.50 and 1.60 for predicting no change"}}, "known_limit": "Against 12 measured cases on GaN and SiC, ten of this method's conduction edges were within about 0.8 eV, as often high as low. MgO's was about 3 eV too low, and that of an oxide of Al and Ti 1.5 eV too high. So a change in the barrier for electrons between insulators was no better than predicting none.", "caveats": ["By our own rule, a cell is partly crystallised if its cations' strongest Bragg peak is over half a perfect crystal's. Glassy ones have 0.15 to 0.4 of it, and some lie between.", "The hybrid's gaps of these glasses can miss those of real films by about 2 eV either way. Silica's is 9.9 eV against a measured 8.9 (Afanas'ev and Stesmans, 2000), and MgO's barriers on GaN are 2.3 eV for holes and 0.1 for electrons, against a measured 1.2 and 2.8 (Supardan and colleagues, 2019)."], "quench_ps": 14.4, "partly_crystallised": false, "gap_ev": {"r2scan": 4.011, "hse06": 5.064, "dielectric_dependent_pbe0": 6.74, "dielectric_dependent_pbe0_with_vibrations": 6.29}, "cations": {"Al": {"anions_around": 4.319, "median_bond_angstrom": 1.805}, "Be": {"anions_around": 3.6, "median_bond_angstrom": 1.61}}, "largest_force_left_ev_angstrom": 0.011, "structure_from_learned_potential": {"lattice_angstrom": [[11.119, 0.0, 0.0], [0.0, 11.119, 0.0], [0.0, 0.0, 11.119]], "sites_fractional": [["Be", 0.8311, 0.294, 0.8563], ["O", 0.9094, 0.1905, 0.7953], ["N", 0.4736, 0.9837, 0.2105], ["O", 0.8473, 0.7319, 0.2774], ["O", 0.0571, 0.1673, 0.1423], ["O", 0.6035, 0.036, 0.7505], ["O", 0.0538, 0.6922, 0.1213], ["Al", 0.083, 0.445, 0.3835], ["O", 0.6187, 0.2893, 0.107], ["Be", 0.1284, 0.5971, 0.0518], ["O", 0.2743, 0.3133, 0.1146], ["N", 0.6852, 0.5153, 0.2272], ["O", 0.4247, 0.5563, 0.3071], ["O", 0.8853, 0.3775, 0.0962], ["Al", 0.4592, 0.8167, 0.2353], ["O", 0.8273, 0.2733, 0.2761], ["Al", 0.9765, 0.9816, 0.4592], ["Al", 0.9753, 0.4132, 0.6142], ["Be", 0.3326, 0.0402, 0.5565], ["Al", 0.0732, 0.204, 0.7939], ["O", 0.1658, 0.7847, 0.9232], ["Al", 0.5382, 0.2893, 0.3777], ["Al", 0.2745, 0.6298, 0.3399], ["Al", 0.8976, 0.5018, 0.9986], ["Al", 0.5797, 0.7626, 0.5234], ["Al", 0.7798, 0.771, 0.9279], ["Al", 0.8479, 0.9402, 0.0986], ["O", 0.4739, 0.0702, 0.5184], ["O", 0.9369, 0.838, 0.5084], ["Al", 0.5184, 0.0144, 0.3734], ["Al", 0.3139, 0.7374, 0.9761], ["Al", 0.2671, 0.3424, 0.2688], ["O", 0.852, 0.0702, 0.4173], ["O", 0.6188, 0.805, 0.8676], ["Al", 0.1321, 0.4337, 0.8554], ["Al", 0.5402, 0.9463, 0.8633], ["Al", 0.9981, 0.6602, 0.265], ["O", 0.0642, 0.3499, 0.725], ["O", 0.2529, 0.2024, 0.779], ["O", 0.2938, 0.4282, 0.8909], ["Al", 0.0637, 0.8362, 0.0508], ["O", 0.9106, 0.307, 0.5114], ["Al", 0.7319, 0.6852, 0.166], ["N", 0.918, 0.8805, 0.9581], ["Al", 0.3439, 0.2923, 0.5903], ["O", 0.3826, 0.9379, 0.8991], ["Al", 0.3451, 0.97, 0.0698], ["N", 0.756, 0.0533, 0.1643], ["O", 0.0826, 0.499, 0.5314], ["O", 0.9777, 0.9132, 0.179], ["Al", 0.3691, 0.3066, 0.8201], ["Al", 0.8321, 0.7411, 0.4396], ["O", 0.0515, 0.5159, 0.9735], ["Al", 0.9765, 0.299, 0.2164], ["Al", 0.7626, 0.5433, 0.7656], ["O", 0.2158, 0.4878, 0.3053], ["O", 0.8273, 0.4376, 0.8728], ["O", 0.2951, 0.423, 0.6571], ["O", 0.5472, 0.8566, 0.3981], ["Al", 0.9762, 0.9486, 0.8202], ["O", 0.5722, 0.7104, 0.1936], ["O", 0.0946, 0.287, 0.9318], ["Al", 0.1303, 0.1545, 0.4456], ["Al", 0.6204, 0.9772, 0.126], ["O", 0.9826, 0.5011, 0.2776], ["O", 0.4619, 0.2617, 0.9457], ["O", 0.8211, 0.4541, 0.6484], ["O", 0.3204, 0.9865, 0.6907], ["Al", 0.2051, 0.8587, 0.3756], ["Al", 0.5265, 0.5582, 0.1886], ["Be", 0.3585, 0.5296, 0.9687], ["O", 0.6121, 0.15, 0.3552], ["O", 0.1021, 0.0431, 0.8258], ["O", 0.2366, 0.7256, 0.6723], ["O", 0.3118, 0.6012, 0.4974], ["Al", 0.7006, 0.5285, 0.3934], ["O", 0.4833, 0.7736, 0.6527], ["O", 0.4312, 0.3061, 0.2599], ["Al", 0.5301, 0.6882, 0.7922], ["O", 0.7155, 0.2181, 0.871], ["Al", 0.8562, 0.8169, 0.6662], ["O", 0.579, 0.6066, 0.4771], ["O", 0.3228, 0.7762, 0.3031], ["Al", 0.7642, 0.1298, 0.302], ["O", 0.2678, 0.1701, 0.5209], ["O", 0.188, 0.9323, 0.1181], ["O", 0.01, 0.82, 0.7302], ["Al", 0.7434, 0.3683, 0.1725], ["O", 0.2995, 0.9073, 0.4931], ["Al", 0.2142, 0.5573, 0.6234], ["O", 0.4352, 0.363, 0.477], ["O", 0.6623, 0.3793, 0.4385], ["Al", 0.6054, 0.198, 0.975], ["N", 0.7225, 0.1866, 0.609], ["O", 0.1198, 0.7157, 0.359], ["Al", 0.7664, 0.1112, 0.752], ["O", 0.8058, 0.6347, 0.0261], ["O", 0.4626, 0.4847, 0.0651], ["N", 0.115, 0.0024, 0.3646], ["O", 0.1164, 0.5677, 0.7591], ["O", 0.263, 0.6041, 0.0484], ["O", 0.5814, 0.0396, 0.9862], ["O", 0.2757, 0.1003, 0.997], ["O", 0.4618, 0.2498, 0.6923], ["Al", 0.4438, 0.3292, 0.0941], ["Al", 0.0864, 0.0215, 0.2048], ["O", 0.4049, 0.653, 0.88], ["Al", 0.4436, 0.5232, 0.4624], ["Al", 0.2697, 0.0477, 0.8322], ["O", 0.8408, 0.9668, 0.7316], ["Al", 0.1766, 0.2147, 0.0404], ["O", 0.7196, 0.8369, 0.0833], ["N", 0.1141, 0.2858, 0.34], ["Al", 0.5636, 0.1372, 0.6356], ["O", 0.393, 0.8153, 0.0838], ["O", 0.6105, 0.562, 0.7583], ["Be", 0.8855, 0.1655, 0.5264], ["Al", 0.335, 0.8386, 0.6321], ["Al", 0.1217, 0.724, 0.7803], ["O", 0.8274, 0.5885, 0.4564], ["O", 0.8175, 0.6973, 0.7811], ["Al", 0.7586, 0.3353, 0.5592], ["O", 0.0177, 0.1064, 0.5558], ["O", 0.7308, 0.79, 0.5583]]}, "structure_after_r2scan": {"lattice_angstrom": [[10.907, 0.087, -0.143], [0.087, 10.924, -0.034], [-0.143, -0.034, 11.477]], "sites_fractional": [["Be", 0.8336, 0.2882, 0.8605], ["O", 0.911, 0.1861, 0.7961], ["N", 0.4676, 0.991, 0.2215], ["O", 0.8473, 0.7297, 0.2791], ["O", 0.0574, 0.1729, 0.1406], ["O", 0.5995, 0.0352, 0.7546], ["O", 0.0539, 0.6937, 0.1213], ["Al", 0.0866, 0.4449, 0.3852], ["O", 0.6156, 0.288, 0.103], ["Be", 0.1336, 0.6069, 0.0448], ["O", 0.2723, 0.3095, 0.1142], ["N", 0.6868, 0.5148, 0.2282], ["O", 0.4285, 0.5606, 0.3127], ["O", 0.8833, 0.3784, 0.093], ["Al", 0.4563, 0.8191, 0.2387], ["O", 0.83, 0.2747, 0.2718], ["Al", 0.9764, 0.9796, 0.4599], ["Al", 0.9781, 0.4128, 0.6126], ["Be", 0.331, 0.0418, 0.5571], ["Al", 0.0767, 0.202, 0.7948], ["O", 0.1604, 0.7924, 0.9241], ["Al", 0.5385, 0.2906, 0.3762], ["Al", 0.2754, 0.6305, 0.3429], ["Al", 0.8971, 0.5003, 0.9959], ["Al", 0.583, 0.7618, 0.5241], ["Al", 0.7791, 0.7684, 0.9279], ["Al", 0.8398, 0.9449, 0.0933], ["O", 0.4741, 0.0701, 0.5179], ["O", 0.9456, 0.8347, 0.5098], ["Al", 0.5222, 0.0154, 0.3785], ["Al", 0.325, 0.7592, 0.9633], ["Al", 0.2674, 0.3391, 0.2651], ["O", 0.8476, 0.0679, 0.4158], ["O", 0.6213, 0.8012, 0.8658], ["Al", 0.1284, 0.4358, 0.8544], ["Al", 0.5361, 0.9419, 0.8613], ["Al", 0.9987, 0.6566, 0.2582], ["O", 0.0649, 0.3478, 0.7248], ["O", 0.2532, 0.1996, 0.7883], ["O", 0.2911, 0.4337, 0.8913], ["Al", 0.0611, 0.8405, 0.0529], ["O", 0.9086, 0.3048, 0.5133], ["Al", 0.7303, 0.686, 0.165], ["N", 0.9127, 0.883, 0.9584], ["Al", 0.3491, 0.2963, 0.587], ["O", 0.3768, 0.9068, 0.875], ["Al", 0.3387, 0.9803, 0.0979], ["N", 0.7462, 0.0587, 0.1608], ["O", 0.0882, 0.4938, 0.5311], ["O", 0.9709, 0.917, 0.1755], ["Al", 0.367, 0.313, 0.8146], ["Al", 0.8418, 0.7362, 0.4401], ["O", 0.0518, 0.5233, 0.9687], ["Al", 0.9791, 0.3112, 0.2166], ["Al", 0.7643, 0.5395, 0.7651], ["O", 0.2182, 0.4872, 0.3059], ["O", 0.8287, 0.4336, 0.8712], ["O", 0.3037, 0.4244, 0.6638], ["O", 0.5494, 0.8557, 0.4008], ["Al", 0.9739, 0.9458, 0.8235], ["O", 0.5701, 0.713, 0.1975], ["O", 0.0911, 0.2875, 0.9301], ["Al", 0.1265, 0.157, 0.4469], ["Al", 0.6094, 0.9773, 0.1256], ["O", 0.9859, 0.492, 0.2708], ["O", 0.4601, 0.2672, 0.9417], ["O", 0.8226, 0.456, 0.6479], ["O", 0.3232, 0.9934, 0.6866], ["Al", 0.2013, 0.8586, 0.3788], ["Al", 0.5237, 0.5586, 0.1932], ["Be", 0.3594, 0.5388, 0.967], ["O", 0.6141, 0.1496, 0.3578], ["O", 0.1035, 0.0381, 0.8268], ["O", 0.2416, 0.7242, 0.6798], ["O", 0.3128, 0.6023, 0.4986], ["Al", 0.7078, 0.5251, 0.3895], ["O", 0.4882, 0.7717, 0.6501], ["O", 0.4341, 0.3092, 0.257], ["Al", 0.5307, 0.6849, 0.7881], ["O", 0.7185, 0.2093, 0.8781], ["Al", 0.8569, 0.8121, 0.6688], ["O", 0.5875, 0.6053, 0.4768], ["O", 0.3187, 0.7794, 0.3014], ["Al", 0.7645, 0.1309, 0.298], ["O", 0.265, 0.1738, 0.5249], ["O", 0.1838, 0.9384, 0.1286], ["O", 0.01, 0.818, 0.7319], ["Al", 0.742, 0.367, 0.1679], ["O", 0.2942, 0.9029, 0.4984], ["Al", 0.2179, 0.5593, 0.6259], ["O", 0.4341, 0.3628, 0.474], ["O", 0.6638, 0.3782, 0.4379], ["Al", 0.603, 0.195, 0.9742], ["N", 0.7226, 0.1839, 0.6125], ["O", 0.1173, 0.7118, 0.3576], ["Al", 0.7658, 0.1094, 0.7539], ["O", 0.8024, 0.6331, 0.0271], ["O", 0.4601, 0.4886, 0.0697], ["N", 0.1109, 0.0044, 0.3644], ["O", 0.1133, 0.5672, 0.7547], ["O", 0.2688, 0.6227, 0.0397], ["O", 0.5634, 0.0359, 0.9872], ["O", 0.2814, 0.0914, 0.996], ["O", 0.4621, 0.2497, 0.6921], ["Al", 0.4424, 0.3305, 0.0902], ["Al", 0.0779, 0.0272, 0.2097], ["O", 0.411, 0.6532, 0.8801], ["Al", 0.4488, 0.5253, 0.4629], ["Al", 0.2722, 0.0397, 0.8305], ["O", 0.8368, 0.9623, 0.7328], ["Al", 0.1751, 0.2108, 0.0359], ["O", 0.7135, 0.8374, 0.0827], ["N", 0.1169, 0.2841, 0.3387], ["Al", 0.5622, 0.1338, 0.6376], ["O", 0.3983, 0.8305, 0.0826], ["O", 0.609, 0.5545, 0.7534], ["Be", 0.8806, 0.162, 0.5282], ["Al", 0.3361, 0.8402, 0.636], ["Al", 0.1254, 0.7236, 0.7844], ["O", 0.8406, 0.5804, 0.4511], ["O", 0.8194, 0.6935, 0.7846], ["Al", 0.756, 0.3353, 0.5625], ["O", 0.0177, 0.1035, 0.5548], ["O", 0.7385, 0.783, 0.5577]]}, "run_times": ["r²SCAN and HSE06 on the channel's crystal in our DFT code (4 atoms): 11 s on 16 vCPUs (Intel Xeon).", "melt, quench and vibrations of the glass with PET-MAD, 6 runs (124 atoms): 2,206 to 2,318 s each on 4 vCPUs (AMD EPYC).", "r²SCAN relaxation of the glass in our DFT code, 6 runs (124 atoms): 86 to 354 s each on 16 vCPUs (AMD EPYC, Intel Xeon).", "levels of the glass in our DFT code, once with HSE06 and twice with dielectric-dependent PBE0, 6 runs (124 atoms): 117 to 276 s each on 16 vCPUs (AMD EPYC, Intel Xeon).", "melt and quench of the insulator on the channel with PET-MAD, 10 runs (312 atoms): 999 to 1,919 s each on 16 vCPUs (AMD EPYC, Intel Xeon).", "r²SCAN relaxation of the stack in our DFT code, 10 runs (402 atoms): 303 to 909 s each on 16 vCPUs (AMD EPYC, Intel Xeon)."]}